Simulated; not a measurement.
{"fragment": "chd", "formula": "C6H8", "covered_by": "PF3*, 3 in the cell, or 2.9 a nm²", "abbreviations": {"chd": "1,3-cyclohexadiene, C6H8"}, "face": "Ru(0001)", "about": "Part of a network of reactions for the thermal atomic layer deposition of Ru on itself. The slab was cut from the crystal at rev-vdW-DF2's lattice (a = 2.711, c = 4.276 Å), and is 6.4 Å thick, with its lowest 50% of atoms held. In rev-vdW-DF2's tests of this slab with Cl, CO and an adatom, a finer k-mesh than the energies' moved an energy of adsorption by up to 0.01 eV (0.5%), a wider cell (where the site was the same) by 0.01 eV (0.6%), and more held layers by 0.07 eV (3.3%), where the percentages are of those energies' mean size.", "method": "Plane-wave PAW DFT in our DFT code. rev-vdW-DF2 made the structures and vibrations, from starts that learned potentials proposed, and r²SCAN+rVV10, optB88-vdW and RPBE are single points on those structures. optB88-vdW is close kin to rev-vdW-DF2, so their agreement shows little. RPBE has no dispersion, so it binds large fragments too weakly, to the slab and to each other. A star marks what is adsorbed. Energies are electronic, with no zero-point energy unless they say so. PET-MAD ran with D3 dispersion. The slab is Ru64, with its lowest 32 atoms held, in a cell of 1.02 nm² by 22.5 Å, with a dipole correction. Its k-mesh is 2×2 shifted for structures and 3×3 shifted for energies, which are extrapolated from a Gaussian smearing of 0.2 eV. Each energy had a search for lower electronic states. rev-vdW-DF2's also tested for a magnet, and the other methods have spin only where it found one. In a bond or a structure the slab's atoms are marked (s) and the layer's (l), and z is from the slab's highest atom under the layer alone. Atoms count as bonded within 1.22 times the sum of their covalent radii plus 0.1 Å, and hollows of different stacking aren't told apart. Wavenumbers are with the slab held still, so by the reduced mass the stretch of a bond to one of its atoms is too low, by up to about half where that atom is much the lighter. The layer is held still too, so the stretch of a heavy atom's bond to one of its light atoms can be several times too low. The layer's copies are spectators, and whatever the equation names is added to them. Every structure has that same count, which stay whole on the slab but are arranged anew, and its energy is taken against the layer alone, as its own search arranged it, which needn't be the lowest way. What is added can squeeze the spectators into the rest of a small cell, which can cost more than on a wide face at this coverage. Only a metal atom that is added, bare or in a complex, may bond to spectators, and not if one of its ligands is their like. Any other bond to one counts as another species, and so as another step. Whether such a layer would form, or last at a process's temperature, isn't tested here.", "the_layer_alone_in_rev-vdW-DF2": {"copies_by_their_bonds": {"P to 1 Ru": 3}}, "known_errors": ["Against 9 binding energies of H, O and small molecules on Ru, Rh and Ir, derived from measurements, the mean absolute error was 0.33 eV (29% of the mean size) in rev-vdW-DF2, 0.49 (43%) in r²SCAN+rVV10, 0.33 (29%) in optB88-vdW and 0.29 (25%) in RPBE. In rev-vdW-DF2, all of them were too strong. RPBE's error is mostly that of NH₃ and two alkanes, which it binds too weakly or not at all. In rev-vdW-DF2, 7 differences between them of over 0.2 eV (0.61 on average) were 25% off, and 100% had the right sign. So rev-vdW-DF2 missed our pass mark (0.2 eV and 25%, with differences under 50% off and 85% right in sign). Trends between faces are barely tested. No measured case had a halogen, a precursor or a large ligand, or was on Mo or a compound.", "That check is of clean faces. Among spectators only two values were checked, water's binding among O on Ru and CO's barrier to burning among O on Rh (with 0.44 of a layer, against the measured 0.5), and the mean absolute error was 0.18 eV (20% of the mean size) in rev-vdW-DF2, 0.33 (37%) in r²SCAN+rVV10, 0.18 (21%) in optB88-vdW and 0.27 (30%) in RPBE. These are too few for a pass.", "A lower arrangement may exist. A fragment that is no step's reactant has seldom had such a start.", "Of 161 random states and tops on covered faces, a search twice as long from another seed found one lower by over 0.1 eV for 29 (18%), by 1.12 eV at most, and only a higher one for 25. It found one for 1 of the 2 that had none.", "In 14 random cases with no spin in the narrower cells, VASP's r²SCAN+rVV10 gave the saddles' heights over their two ends within 0.008 eV of this program's on average (1.0% of their mean size), and 0.04 eV at worst."], "search": "The learned potential PET-MAD relaxed 72 starts, and then 32 changes to the lowest. Some were set aside, as a spectator broke up (5 starts); it broke up (2 starts). Another learned potential relaxed the lowest again. DFT relaxed 5 of the proposed structures.", "reaction": "chd(g) → chd*", "its_energy_eV": {"covered": {"rev-vdW-DF2": -2.44, "r²SCAN+rVV10": -2.82, "optB88-vdW": -2.31, "RPBE": -0.2, "range": "2.62 eV, 135% of their mean size (0.51 eV without RPBE)", "signs": "agree"}, "clean": {"rev-vdW-DF2": -2.48, "r²SCAN+rVV10": -2.89, "optB88-vdW": -2.29, "RPBE": -0.72}}, "rise_from_the_clean_face_eV": {"rev-vdW-DF2": 0.04, "r²SCAN+rVV10": 0.07, "optB88-vdW": -0.02, "RPBE": 0.52, "range": "0.54 eV, 332% of their mean size (0.09 eV without RPBE)", "signs": "too near zero to tell"}, "in_rev-vdW-DF2": {"bonded": "C to 2 Ru; C to 1 Ru (×3); H to 1 Ru", "bonded_on_the_clean_face": "C to 1 Ru (×3); C to 2 Ru; H to 1 Ru", "bonds_to_the_slab_Å": {"C1–Ru(s)": [2.4, 2.44], "C3–Ru(s)": [2.18], "C5–Ru(s)": [2.3], "H9–Ru(s)": [1.89], "C13–Ru(s)": [2.19]}, "own_bonds_Å": {"C1–C3": 1.46, "C3–C5": 1.43, "C5–C7": 1.51, "C7–H9": 1.16, "C7–C10": 1.53, "C1–C13": 1.44, "C10–C13": 1.51}, "bader_charge_e": -0.15, "bader_charges_e": {"C1": -0.17, "C3": -0.11, "C5": -0.13, "C7": -0.0, "C10": 0.06, "C13": -0.11}, "work_function_eV": {"the_layer_alone": 5.68, "with_it": 4.96}, "wavenumbers_cm-1": "98 124 133 197 238 283 370 399 508 526 557 699 780 791 825 837 870 894 944 969 991 1059 1095 1126 1150 1186 1239 1285 1317 1359 1368 1394 1417 1523 2288 2818 2878 2966 3001 3064 3082 3096", "to_the_nearest_spectators_Å": ["H12–F(l) 2.34", "H6–P(l) 2.85", "H8–P(l) 3.03"], "structure_Å": "C1 0.00 0.00 1.89; H2 0.88 0.66 2.03; C3 0.20 -1.43 2.09; H4 1.16 -1.77 2.47; C5 -0.94 -2.28 2.11; H6 -0.79 -3.30 2.46; C7 -2.30 -1.71 2.48; H8 -2.71 -2.33 3.28; H9 -3.18 -1.83 1.73; C10 -2.27 -0.24 2.91; H11 -1.97 -0.21 3.97; H12 -3.28 0.19 2.86; C13 -1.29 0.59 2.12; H14 -1.28 1.65 2.39; Ru(s) 1.33 0.37 -0.11; Ru(s) -1.35 0.40 -0.05; Ru(s) -0.05 -2.02 0.00; Ru(s) -2.74 -1.98 -0.10; F(l) -5.56 0.67 3.07; P(l) 1.60 -4.82 2.14; P(l) -4.28 -4.67 2.16"}, "run_times": ["a search for a fragment's layers with the learned potential PET-MAD (96 atoms): 1,696 s on 16 vCPUs (AMD EPYC).", "anneals by molecular dynamics, and relaxations with a learned potential, and not DFT (76 atoms): 89 s on one shared H100.", "relaxations with a learned potential, and not DFT, 2 runs (76 to 90 atoms): 1 to 2 s each on one shared H100.", "rev-vdW-DF2 relaxation of a slab in our DFT code, 9 runs (76 to 90 atoms): 71 to 289 s each on 16 vCPUs (AMD EPYC, Intel Xeon).", "rev-vdW-DF2 single point on a slab in our DFT code, with a search for lower electronic states, 4 runs (76 to 90 atoms): 54 to 1,103 s each on 16 vCPUs (AMD EPYC, Intel Xeon).", "a search for a fragment's poses with the learned potential PET-MAD (78 atoms): 195 s on 16 vCPUs (AMD EPYC).", "a search for a fragment's poses among spectators with the learned potential PET-MAD (90 atoms): 664 s on 16 vCPUs (AMD EPYC).", "r²SCAN+rVV10 single point on a slab in our DFT code, with a search for lower electronic states, 2 runs (76 to 90 atoms): 126 to 438 s each on 16 vCPUs (AMD EPYC, Intel Xeon).", "optB88-vdW single point on a slab in our DFT code, with a search for lower electronic states, 2 runs (76 to 90 atoms): 47 to 93 s each on 16 vCPUs (AMD EPYC, Intel Xeon).", "RPBE single point on a slab in our DFT code, with a search for lower electronic states, 2 runs (76 to 90 atoms): 32 to 94 s each on 16 vCPUs (AMD EPYC, Intel Xeon).", "rev-vdW-DF2 force constants of an adsorbate by finite differences in our DFT code, 3 runs (90 atoms): 461 to 669 s each on 16 vCPUs (AMD EPYC)."]}